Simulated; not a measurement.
{"formula": "MnNi14As", "space_group": "P4/mmm", "property": "relaxed structure and formation energy", "method": {"name": "r²SCAN", "program": "dft", "known_error": "On magnetic metals in our tests, it missed measured formation enthalpies by 0.08 eV per atom and volumes by 2% on average. Its competing phases and elements may have used any of our builds. Put on one zero, their energies agreed within 0.13 meV per atom in nine of ten, but about one magnetic run in fifty ended in another state."}, "notes": ["A learned potential took the relaxation's first steps, and DFT finished it. No distortion of lower symmetry was looked for, except any that an order of spins or orbitals brings, so the crystal may be unstable against one.", "The hull is built from a list of measured and predicted phases of these elements, in the same method. Most of those were relaxed by a learned potential and then loosely by DFT, which in a few left the potential's cell as it was.", "In our tests the cohesive energies of 22 transition metals missed by 0.4 eV per atom on average, and a compound carries its elements' errors in proportion.", "The states at the Fermi level are averaged over about 0.1 eV.", "A label such as Ni1 counts that element's sites, in the structure's order.", "Our list of phases has no other structure of this formula, so none was compared.", "r²SCAN can give a metal moments that are too large, or that the real one lacks, and can choose the wrong order."], "values": {"formation_energy_eV_per_atom": -0.058, "energy_above_hull_meV_per_atom": 41, "cohesive_energy_eV_per_atom": 4.51, "band_gap_eV": 0.0, "states_at_fermi_level_per_eV_per_atom": 1.2, "unenhanced_sommerfeld_coefficient_mJ_per_K2_per_mol_of_atoms": 2.82, "density_g_per_cm3": 9.09, "volume_Å3_per_atom": 10.87, "magnetic_order": "ferromagnetic", "kind_of_order_is_decided_in_this_method": true, "net_moment_μB_per_formula_unit": 12.5, "dimensions_of_bonding": 3, "is_polar": false, "nearest_neighbours_Å": {"Ni–Ni": 2.46, "Mn–Ni": 2.49, "Ni–As": 2.49}, "neighbours": {"Mn": "12 Ni (4 at 2.49 and 8 at 2.52 Å) [cuboctahedron]", "Ni1, Ni2 and Ni3": "12 Ni at 2.46 to 2.49 Å [cuboctahedron]", "Ni4": "2 Mn at 2.49 Å, 2 As at 2.49 Å and 8 Ni at 2.51 Å", "Ni5": "10 Ni at 2.46 to 2.51 Å, 1 As at 2.51 Å and 1 Mn at 2.52 Å", "As": "12 Ni (4 at 2.49 and 8 at 2.51 Å) [AsNi₁₂ cuboctahedron]"}, "lowest_mixture_of_other_formulas": [{"formula": "Ni", "share_of_atoms": 0.537}, {"formula": "MnNi3", "space_group": "Pm-3m", "share_of_atoms": 0.25, "formation_energy_eV_per_atom": -0.203, "structure_is_from": "the Materials Project"}, {"formula": "Ni12As5", "space_group": "I4/m", "share_of_atoms": 0.212, "formation_energy_eV_per_atom": -0.224, "structure_is_by_analogy": true}], "energy_above_that_mixture_meV_per_atom": 41}, "structure": {"cell": {"a": 4.974, "c": 7.026}, "sites": [["Mn", "1a", 0, 0, 0], ["Ni", "1b", 0, 0, 0.5], ["Ni", "1d", 0.5, 0.5, 0.5], ["Ni", "2e", 0, 0.5, 0.5], ["Ni", "2f", 0, 0.5, 0], ["Ni", "8r", 0.2504, 0.2504, 0.2557], ["As", "1c", 0.5, 0.5, 0]], "relaxed_in": "r²SCAN", "before_relaxation": {"source": "a calculated one from the Alexandria database", "space_group": "P4/mmm", "cell": {"a": 5.036, "c": 7.045}, "sites": [["Mn", "1a", 0, 0, 0], ["Ni", "1b", 0, 0, 0.5], ["Ni", "1d", 0.5, 0.5, 0.5], ["Ni", "2e", 0, 0.5, 0.5], ["Ni", "2f", 0, 0.5, 0], ["Ni", "8r", 0.2497, 0.2497, 0.2539], ["As", "1c", 0.5, 0.5, 0]]}}, "notes_on_the_results": {"notes": ["The formation energy is relative to antiferromagnetic δ-Mn (lower in r²SCAN than its usual form), ferromagnetic fcc Ni and black As (not its usual form).", "The relaxed crystal is itself among the listed phases, one from Alexandria."]}, "run_times": {"relaxation_and_ground_state": ["The learned potential PET-OMat, first guess at the structure, which DFT may not use (16 atoms): 7 s on 4 vCPUs (AMD EPYC).", "r²SCAN single point, 7 runs (16 atoms, spin-polarised): from 19 s (64 k-points) to 41 s (256 k-points, light settings) on 4 vCPUs (Intel Xeon), summing to 3.9 min.", "r²SCAN single point, 2 runs (spin-polarised): 41 s (16 atoms, 1,210 k-points) and 61 s (32 atoms, 432 k-points) on 16 vCPUs.", "r²SCAN relaxation, 2 runs (spin-polarised): 11 s (16 atoms, 216 k-points, 4 steps) and 2.3 min (32 atoms, 128 k-points, 6 steps) on 16 vCPUs.", "r²SCAN single point, 6 runs (spin-polarised, light settings): from 18 s (32 atoms, 100 k-points) to 3.7 min (64 atoms, 50 k-points) on 16 vCPUs, summing to 7.0 min.", "r²SCAN single point with band energies (16 atoms, 1,210 k-points, bands at 144 k-points, spin-polarised): 42 s on 16 vCPUs (AMD EPYC).", "Together these used 3.4 vCPU-hours."]}}